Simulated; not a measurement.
{"formula": "LaNbO4", "space_group": "C2/c", "property": "Bader charges", "method": {"name": "r²SCAN, with Bader's analysis of the density", "program": "our DFT code", "known_error": "In our tests on over 100 crystals, our DFT code's and VASP's mean charges of an element differed by 0.01 e in the median, and by about 0.3 e at most, in perchlorates, where our DFT code's match a calculation with all the electrons."}, "notes": ["Sites are numbered by element in the order of the structure's list, and are given only where an element's atoms differ by 0.05 e or more.", "A Bader charge is not an oxidation state: in a salt it's usually smaller, and in an alloy it also counts how the atoms share the space.", "Our own script averages the atoms' charges, and gives any maximum of the density on a bond between two like atoms of a non-metal or metalloid to those atoms.", "The remaining notes are on the crystal's structure and ground state.", "In a wide-gap oxide of Ti, V, Nb, Ta, Mo or W, the gap in r²SCAN is typically 0 to 15% below the measured edge of absorption, by our tests."], "structure": {"cell": {"a": 7.4, "b": 11.562, "c": 5.24, "beta": 131.51}, "sites": [["La", "4e", 0, 0.1287, 0.25], ["Nb", "4e", 0, 0.6069, 0.25], ["O", "8f", 0.1496, 0.2949, 0.6601], ["O", "8f", 0.2385, 0.4665, 0.1791]], "relaxed_in": "r²SCAN", "starting_structure": "a measured one from the Crystallography Open Database"}, "values": {"mean_charges_e": {"La": 2.25, "Nb": 2.77, "O": -1.25}, "charges_of_unlike_sites_e": {"O1": -1.23, "O2": -1.28}, "mean_basin_volumes_Å3": {"La": 17.6, "Nb": 10.0, "O": 14.1}}, "ground_state": {"method": "r²SCAN", "program": "our DFT code", "energy_above_hull_meV_per_atom": 0, "magnetic_order": "none"}, "run_times": {"this_property": ["Our DFT code, r²SCAN single point with Bader charges (12 atoms, 224 k-points): 12 s on 4 vCPUs (AMD EPYC)."]}}